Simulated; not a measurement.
{"formula": "BaRuOF4", "space_group": "Pbcm", "property": "refractive index and optical absorption", "method": {"name": "r²SCAN by independent particles, moved to HSE06's gap, without excitons, local fields, phonons or spin–orbit coupling", "program": "dft", "known_error": "We have no test on magnets, and in our tests on 54 other crystals with direct gaps over 1.2 eV, it missed the refractive index measured below the gap by 3% on average."}, "notes": ["The onsets share the error of HSE06's gap. In our one test on a magnet of a 4d or 5d metal HSE06's gap was about 2 eV wider than the measured one, and in 44 magnetic insulators of 3d metals it missed by 0.7 eV on average.", "The remaining notes are on the crystal's structure and ground state.", "r²SCAN can choose the wrong magnetic order, or give one to a crystal that really has none."], "caution": "Some of these results are doubtful; see the notes after them.", "structure": {"cell": {"a": 5.092, "b": 13.908, "c": 5.58}, "sites": [["Ba", "4d", 0.2372, 0.0922, 0.25], ["Ru", "4d", 0.1803, 0.8244, 0.25], ["O", "4c", 0.9584, 0.25, 0], ["F", "4d", 0.1254, 0.413, 0.25], ["F", "4d", 0.4909, 0.2559, 0.25], ["F", "8e", 0.3161, 0.5804, 0.5079]], "relaxed_in": "r²SCAN", "starting_structure": "a guess, made by putting other elements into another crystal's structure, and relaxing or resizing it with learned potentials"}, "values": {"refractive_index_at_long_wavelengths": 2.2, "electronic_permittivity": 5.02, "refractive_index_at_589_nm": 3.77, "refractive_index_at_589_nm_by_polarisation": {"along a": 1.84, "along b": 4.2, "along c": 5.85}, "birefringence_at_long_wavelengths": 1.025, "birefringence_at_589_nm": 4.895, "abbe_number": null, "onset_of_direct_absorption_at_1_per_μm_eV": 2.02, "onset_above_band_gap_eV": 0.0, "onset_of_direct_absorption_at_10_per_μm_eV": 2.07, "direct_absorption_at_589_nm_per_μm": 21, "efficiency_of_an_ideal_solar_cell_0.5_μm_thick_by_direct_absorption_percent": 20.5}, "ground_state": {"method": "r²SCAN", "program": "dft", "energy_above_hull_meV_per_atom": 7, "magnetic_order": "antiferromagnetic"}, "notes_on_the_results": {"notes": ["Every transition is moved up by 1.41 eV, which makes the least direct gap 2.02 eV, as in HSE06. That is also its band gap.", "The transition across r²SCAN's least direct gap is forbidden or nearly so: its Kane energy 2|p|²/m is under 0.01 eV. No transition at that point up to 3.0 eV higher has a mean Kane energy of 1 eV. But absorption is strong just above that gap, so the transition across the least direct gap doesn't describe the edge.", "Some polarisation reaches 1 per μm at 2.02 eV, and at 2.33 eV all of them do, a spread of 0.31 eV. By axis, it is first reached at 2.13 eV along a, 2.02 eV along b and 2.02 eV along c. In between, the strongest absorption falls back to 0.92 per μm, at 2.28 eV.", "Up to 9 eV, the mean ε₂, smoothed by 0.1 eV, has 7 peaks, of which the lowest in energy and the most prominent are 8.3 at 2.4 eV, 7.2 at 2.7 eV, 1.6 at 3.6 eV and 2.3 at 6.3 eV.", "Light of 589 nm lies above the direct gap, so the index there is the real part of a complex one, which we haven't tested and which can change fast with the wavelength. The mean index doesn't rise from 656 nm to 486, where it is 2.79 and 1.33, so it has no Abbe number.", "The mean indices, the absorption, its onsets and the efficiency are from n and k averaged over the three principal polarisations, whose permittivities are the eigenvalues of the complex tensor. The electronic permittivity is the mean of those eigenvalues in the static limit, and so needn't be the mean index squared. At 589 nm the three polarisations have indices of 1.84, 2.74 and 6.72, and coefficients 4πk/λ of 0.76, 1.5 and 60 per μm. The calculated state has less symmetry than the space group, so the principal polarisations aren't those that the space group singles out, and this spectrum is that of one domain. The onsets that are given for single polarisations are for linear ones, which needn't be these. Where the polarisations differ much, a real film or powder can be far from their mean, depending on its grains' size and orientation.", "Sunlight (AM1.5G) offers 14.2 mA/cm² above the band gap of 2.02 eV, of which a film 500 nm thick on a mirror, with no reflection at its front, absorbs 13.0. With only the radiative loss of a perfect absorber with that gap, a film's efficiency would be 20.5%. That is as uncertain as the absorption near the edge.", "At photon energies where a polarisation has a negative ε₁ and an ε₂ under 0.05, it reflects light and hardly absorbs it, so its k counts as zero in the absorption, the onsets and the efficiency. That holds for a uniform film, and for these smeared lines, which have no far tails. Lines with tails could absorb much of that light, and so could a film of very fine grains, unless all three ε₁ are negative. Counting that k would raise the efficiency from 20.5 to 21.9%.", "The shift exceeds the gap that it corrects, so the strength of the absorption near the edge is uncertain. Where that absorption is strong, the index is uncertain too, even at long wavelengths. In a magnet one shift for all transitions is crude, and those within an ion's own shell, which colour many such crystals, are missing. Its magnetic order, with its orbitals, has less symmetry than the given structure, and so adds to any difference between polarisations. Domains, or warmth, would average that part out.", "The order of its spins splits polarisations that the given structure makes alike, so the spread of the onsets is unsure, and the birefringence may owe something to that order.", "The remaining notes are on the crystal's structure and ground state.", "In its magnetic order, a distortion strains the crystal by up to 0.5% and shifts atoms by up to 0.02 Å, which is averaged out in the structure that is given.", "Without a U, the gap in r²SCAN of a compound with moments on an open d shell can be several times too narrow.", "The ground state leaves out spin–orbit coupling, which is strong on Ru, and can change or remove the moments, and with them the order and any gap."]}, "run_times": {"this_property": ["HSE06 single point with band energies (56 atoms, 8 k-points, bands at 5 k-points, spin-polarised): 94 s on 32 vCPUs (AMD EPYC).", "r²SCAN single point with independent-particle optics (56 atoms, 60 k-points, 30-point k-mesh for the optics, 488 bands, k·p interpolation between the k-points, spin-polarised): 3.7 min on 16 vCPUs (AMD EPYC).", "r²SCAN single point with independent-particle optics (56 atoms, 60 k-points, 1 k-point for the optics, 151 empty bands, spin-polarised): 2.4 min on 16 vCPUs (AMD EPYC).", "Together these used 2.5 vCPU-hours."]}}